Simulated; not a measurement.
{"formula": "KLaTe2", "space_group": "R-3m", "property": "point defect", "of": {"defect": "Mg on La's site"}, "method": {"name": "HSE06 supercell at one k-point, with the atoms held where r²SCAN+rVV10 left them after a search in PBEsol, and corrected for its size", "program": "VASP 6.6.1, with our DFT code for the band gap and the permittivities, and pydefect 0.10.1 for the correction", "known_error": "Only two deep acceptors' levels were checked, which were 0.06 and 0.13 eV deeper than measured; it binds localised holes less deeply than our study in r²SCAN, by up to 2 eV in the widest gaps."}, "notes": ["Charges from +3 to −1 were calculated, in a supercell of 48 atoms whose images lie 12.7 Å apart. There, at one mean-value k-point, away from Γ, VASP relaxed 15 defect structures with PBEsol, and then, with r²SCAN+rVV10, the best at each charge that the defect held. A relaxation stops, often at its first step in the second functional, once it is predicted to gain under 4 meV more in the first or 8 meV in the second, and that gain is counted. One that runs out of steps may have up to 50 meV left. The size correction (after Kumagai and Oba) uses a static permittivity of 7.5 to 13.7 by axis.", "This Mg has no valence electron left to give once the defect's charge is −1, so at +1 the further holes are on the host's atoms. Only the nearest neighbours are listed, so longer bonds may be left out.", "The remaining notes are on the crystal's structure and ground state.", "The gap in r²SCAN+rVV10 is typically 20 to 30% too narrow, by our tests.", "With spin–orbit coupling a gap in r²SCAN+rVV10 is usually too narrow, so it needn't be nearer the real one than the gap without."], "caution": "Some of these results are doubtful; see the notes after them.", "values": {"host_band_gap_eV": 2.2, "stable_charges": [1, -1], "transition_levels": [{"charges": "+1/-1", "above_valence_band_eV": 0.52, "below_conduction_band_eV": 1.68}]}, "structure": {"cell": {"a": 4.686, "c": 24.219}, "sites": [["K", "3a", 0, 0, 0], ["La", "3b", 0, 0, 0.5], ["Te", "6c", 0, 0, 0.2402]], "relaxed_in": "r²SCAN+rVV10", "starting_structure": "a measured one from the Crystallography Open Database"}, "ground_state": {"method": "r²SCAN+rVV10", "program": "our DFT code", "energy_above_hull_meV_per_atom": 0, "magnetic_order": "none"}, "notes_on_the_results": {"notes": ["VASP then ran HSE06 on four of the defect's structures and on the perfect cell, with the atoms held. Those are the states that were stable in r²SCAN or might become so, and the hybrid hasn't tested any other charge. The valence-band top is the perfect cell's highest level, moved by r²SCAN's step from its k-point to the true top, and the gap of 2.2 eV is HSE06's by our DFT code. These values leave out spin–orbit coupling, which narrows the ground state's gap by 0.25 eV.", "As the Fermi level rises through the gap, the defect's charge goes from +1 to −1. (+1/−1) lies 0.52 eV above the valence-band top and 1.68 eV below the conduction-band bottom. It takes more than one electron at once (negative U), and there the charge 0 lies 0.14 eV higher.", "Counting from the valence-band top, the study from r²SCAN+rVV10's energies, in the same gap, has (+1/0) unsettled at 0.11 eV; (0/−1) at 0.55 eV. That study's energy at a charge of 0 isn't plain r²SCAN's, whose self-interaction tends to spread a carrier. The trapped hole's energy is taken from its orbital, as calculated in the same structure without that carrier.", "At a charge of −1, it has 6 Te at 3.09 to 3.14 Å, where La had 6 Te at 3.24 Å. At a charge of +1, it has 6 Te at 2.83 to 3.23 Å, where La had 6 Te at 3.24 Å, and lies 0.7 Å off the site, and 2 Te atoms have moved 0.8 to 0.9 Å towards the defect's site, and two Te have formed a bond of 2.81 Å.", "With self-interaction taken out, the study in r²SCAN traps a hole 0.55 eV from the valence-band top, at a charge of 0. Methods can differ by half an eV or more on such a carrier, even on one structure.", "Much of the conduction-band bottom lies on La, whose 4f levels r²SCAN+rVV10 misplaces, so the defect's levels are less sure than usual."]}, "run_times": {"this_property": ["Our DFT code, r²SCAN single point, 2 runs (4 atoms): 5 s (64 k-points) and 7 s (256 k-points) on 4 vCPUs (AMD EPYC).", "Our DFT code, r²SCAN single point with band energies, 2 runs (4 atoms, 64 k-points): 5 s (bands at 13 k-points) and 7 s (bands at 48 k-points) on 4 vCPUs (AMD EPYC).", "Our DFT code, HSE06 single point with band energies (4 atoms, 64 k-points, bands at 1 k-point): 24 s on 16 vCPUs (AMD EPYC).", "Our DFT code, r²SCAN single point with band energies (4 atoms, 108 k-points, bands at 4 k-points): 6 s on 4 vCPUs (AMD EPYC).", "Our DFT code, r²SCAN DFPT Γ-point phonons, permittivity and Born charges with their ground state (4 atoms, 108 k-points, further k-points of its own for the field's response): 29 s on 4 vCPUs (AMD EPYC).", "pydefect, finite-size charge corrections, 22 runs: 2 to 4 s each on 4 vCPUs, summing to 55 s.", "Its runs, timed or not, include those on the perfect crystal, and the semilocal search for the defect's structures."]}}